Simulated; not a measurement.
{"formula": "Sr2MgSb2", "space_group": "Cmc2_1", "property": "refractive index and optical absorption", "method": {"name": "r²SCAN+rVV10 by independent particles, moved to HSE06's gap, without excitons, local fields, phonons or spin–orbit coupling", "program": "dft", "known_error": "In our tests on 54 crystals with direct gaps over 1.2 eV, it missed the refractive index measured below the gap by 3% on average, while Abbe numbers were about a quarter too high, and absorption near the edge was often only half the measured."}, "notes": ["If p, d or f levels of Sb form a band edge, spin–orbit coupling mixes them, which can brighten a weak or forbidden transition, though not one that parity forbids, and can shrink the spread between polarisations.", "The onsets share the error of HSE06's gap. In our tests on 150 semiconductors to which it gave 1 to 4 eV, HSE06 missed the measured gap by 0.3 eV on average, and was up to about 1 eV too narrow in ionic ones.", "Coordinates of k are in the reciprocal axes of the conventional cell.", "The remaining notes are on the crystal's structure and ground state.", "Without spin–orbit coupling, a narrow gap in r²SCAN+rVV10 of a compound of Sb, Te, Hg or Tl can be too wide as well as too narrow.", "With spin–orbit coupling a gap in r²SCAN+rVV10 is usually too narrow, so it needn't be nearer the real one than the gap without."], "caution": "Some of these results are doubtful; see the notes after them.", "values": {"refractive_index_at_long_wavelengths": 2.92, "electronic_permittivity": 8.5, "refractive_index_at_589_nm": 3.58, "refractive_index_at_589_nm_by_polarisation": {"along a": 3.6, "along b": 3.6, "along c": 3.54}, "birefringence_at_long_wavelengths": 0.039, "birefringence_at_589_nm": 0.057, "abbe_number": null, "onset_of_direct_absorption_at_1_per_μm_eV": 1.76, "onset_above_band_gap_eV": 0.39, "onset_of_direct_absorption_at_10_per_μm_eV": 2.43, "direct_absorption_at_589_nm_per_μm": 2.8, "efficiency_of_an_ideal_solar_cell_0.5_μm_thick_by_direct_absorption_percent": 20.4}, "structure": {"cell": {"a": 4.766, "b": 17.834, "c": 7.938}, "sites": [["Sr", "4a", 0, 0.0293, 0], ["Sr", "4a", 0, 0.2027, 0.3264], ["Mg", "4a", 0, 0.4051, 0.1545], ["Sb", "4a", 0, 0.1713, 0.7423], ["Sb", "4a", 0, 0.4364, 0.7891]], "relaxed_in": "r²SCAN+rVV10", "starting_structure": "a calculated one, made by putting other elements into a structure from the Materials Project or the Crystallography Open Database and relaxing it with the learned potential PET-OMat"}, "ground_state": {"method": "r²SCAN+rVV10", "program": "dft", "energy_above_hull_meV_per_atom": 0, "magnetic_order": "none"}, "notes_on_the_results": {"notes": ["Every transition is moved up by 0.21 eV, which makes the least direct gap 1.61 eV, as in HSE06. The band gap in HSE06 is 1.36 eV, and without phonons nothing is absorbed between the two.", "The transition across r²SCAN+rVV10's least direct gap, at the zone-boundary point k = (0, 1, 0), is weak: its Kane energy 2|p|²/m is 0.15 eV, as a mean over polarisations (0.00 along a, 0.00 along b and 0.45 along c). The first transition at that point whose mean Kane energy is 1 eV or more lies 0.78 eV higher.", "Some polarisation reaches 1 per μm at 1.71 eV, and at 1.89 eV all of them do, a spread of 0.18 eV. By axis, it is first reached at 1.73 eV along a, 1.89 eV along b and 1.71 eV along c.", "Up to 9 eV, the mean ε₂, smoothed, has a peak of 16 at 3.6 eV.", "Light of 589 nm lies above the direct gap, so the index there is the real part of a complex one, which we haven't tested and which can change fast with the wavelength. The mean index rises by 0.7117 from 656 to 486 nm, for an Abbe number of 3.6, which doesn't count, since the crystal absorbs at or near those wavelengths.", "Sunlight (AM1.5G) offers 34.3 mA/cm² above the band gap of 1.36 eV, of which a film 500 nm thick on a mirror, with no reflection at its front, absorbs 21.1 by direct transitions. With only the radiative loss of a perfect absorber with that gap, a film's efficiency would be 20.4%.", "Spin–orbit coupling, which is left out, narrows the least direct gap by 0.13 eV, and may move the onsets by as much."]}, "run_times": {"this_property": ["HSE06 single point with band energies (10 atoms, 48 k-points, bands at 2 k-points): 54 s on 16 vCPUs (AMD EPYC).", "r²SCAN+rVV10 single point with independent-particle optics, 2 runs (10 atoms, 48 k-points): 35 s (1 k-point for the optics, 37 empty bands) and 6.4 min (79 empty bands) on 4 vCPUs (AMD EPYC).", "Together these used 42 vCPU-minutes."]}}